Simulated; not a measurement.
{"material": "YSe on GaAs(110)", "family": "metallic compounds on III–V and II–VI semiconductors", "design": {"semiconductor": "GaAs", "face": "(110)", "contact": "YSe"}, "name": "YSe on GaAs(110)", "semiconductor": "GaAs", "semiconductor_face": "(110)", "contact": "YSe", "contact_structure": "relaxed from COD 1538958", "contact_space_group": "Fm-3m", "spin": "none, so any magnetic order is left out", "terminating_element": null, "segregated_element": null, "method": "Periodic cells of alternating semiconductor and contact, each with two interfaces and its own orientation of the contact, which takes the strain. The learned potential PET-MAD chose each cell's endings and arrangement. Our DFT code then relaxed all but the semiconductor's middle in r²SCAN (PAW, 480 eV). A barrier joins r²SCAN's Fermi level to the bulk's HSE06 band edges through the electrostatic potential in that middle, with spin–orbit coupling in the valence edge. It and the interface energy are means of the cell's two interfaces. The interface energy is against the bulk semiconductor and the strained contact, whose strain energy is the learned potential's, at the chemical potentials given, which are in the middle of any range that is left free, and against the pure element for any added atoms. That with no reservoir has each cell at the potentials that favour it least, of those that the two crystals allow. A relaxation has settled once its forces are under 0.12 eV/Å and the next step promises under 0.03 eV, or once they are under 0.35 eV/Å and two steps have gained under 0.03 eV.", "check_against_measurements": {"summary": "This method failed its comparison with measurements on such contacts. Against 47 published barriers of cleanly laid contacts on III–V crystals, nearly all pure metals and two on an antimony-covered face, it was 0.30 eV off (root mean square), and 0.19 eV too low on average. The difference between two contacts on one crystal was 0.22 eV off, which is worse than the 0.17 eV of predicting none, though the difference between two semiconductors under one metal did beat that. These compounds, the ordered alloys and interface energies are unchecked. So these values are this method's, and aren't known to be a real contact's.", "properties": {}}, "notes": ["arsenic's chemical potential is against its layers as r²SCAN relaxed them, which lie much further apart than in grey arsenic", "every interface is clean and at 0 K; the search lets the outer 3 to 4 Å of each crystal mix, which for a reactive metal can take up most or all of the contact, as that may be only 11 Å thick", "the search is short and can miss the lowest arrangement, and the barriers have no image lowering or band bending", "the k-mesh is shifted to leave out the zone's centre, so states at a band's very edge aren't sampled; a negative barrier means that the Fermi level lies in the band, and its size is rough", "VASP supplied the band edges' small steps from the k-mesh to the true extrema, and the spin–orbit shift"], "caution": "Some of these results are doubtful; see the notes after them.", "electron_barrier_eV": 0.86, "hole_barrier_eV": 0.37, "hse06_band_gap_eV": 1.23, "interface_energy_J_per_m2": 0.09, "interface_energy_with_no_reservoir_J_per_m2": 0.49, "values_are": "means over the cells", "cells_without_a_result": 0, "barrier_standard_error_eV": 0.17, "barrier_standard_error_is": "from the difference between a cell's two interfaces", "chemical_potentials_against_the_elements_eV": {"Ga": -0.45, "As": -0.45, "Y": -2.03, "Se": -2.03}, "cells": [{"contact_face": "(110)", "contact_strains_percent": [-1.5, -1.5], "area_angstrom2": 45.5, "formula": "As30Ga27Se14Y15", "electron_barrier_eV": 0.78, "hole_barrier_eV": 0.44, "interface_energy_J_per_m2": -0.03, "rough_electron_barriers_at_the_semiconductors_upper_and_lower_faces_from_the_field_in_its_middle_eV": [1.12, 0.45], "k_mesh": [4, 4, 1], "largest_force_eV_per_angstrom": 0.077, "relaxation_settled": true, "thickest_mixed_layer_angstrom": 0.2, "contact_atoms": 29, "contact_atoms_over_3.6_angstrom_from_the_semiconductors": 23, "structure_from_the_learned_potential": {"lattice_angstrom": [[4.01, 5.671, 0.0], [-4.01, 5.671, 0.0], [-0.203, -5.421, 45.2]], "species": ["Se", "Y", "Se", "Y", "Se", "Se", "Y", "Y", "As", "As", "Ga", "Ga", "As", "As", "Ga", "As", "As", "Ga", "Ga", "Ga", "Ga", "As", "As", "Ga", "As", "Ga", "As", "Ga", "As", "Ga", "As", "Ga", "As", "Ga", "As", "Ga", "As", "Ga", "As", "Ga", "As", "Ga", "As", "Ga", "As", "Ga", "As", "Ga", "As", "Ga", "As", "As", "As", "Ga", "Ga", "Ga", "Ga", "As", "As", "Ga", "As", "As", "Ga", "Y", "As", "As", "Y", "Y", "Se", "Se", "Se", "Se", "Y", "Y", "Y", "Y", "Se", "Se", "Y", "Y", "Se", "Se", "Y", "Y", "Se", "Se"], "cartesian_positions_angstrom": [[2.181, 7.364, -18.511], [-1.832, 4.539, -18.485], [-1.836, 7.375, -18.487], [2.243, 4.527, -18.439], [0.21, 4.553, -16.541], [0.232, 10.2, -16.439], [0.119, 1.717, -16.29], [-1.595, 4.535, -14.422], [1.9, 7.277, -14.251], [-2.015, 7.278, -14.174], [-0.117, 0.541, -13.474], [-2.06, 8.55, -12.071], [0.016, 4.355, -12.107], [0.04, 9.915, -12.037], [2.139, 8.414, -11.978], [-1.996, 7.118, -10.05], [1.994, 7.039, -9.992], [-0.038, 5.646, -10.054], [0.035, 11.344, -10.001], [-2.007, 8.506, -8.024], [2.013, 8.509, -8.014], [0.0, 4.259, -8.026], [0.006, 9.917, -8.013], [0.0, 0.0, -6.015], [-2.005, 7.088, -6.015], [0.0, 5.671, -6.015], [2.005, 7.088, -6.015], [2.005, 2.835, -4.01], [0.0, 9.924, -4.01], [-2.005, 2.835, -4.01], [0.0, 4.253, -4.01], [-4.01, 5.671, -2.005], [-2.005, 7.088, -2.005], [0.0, 5.671, -2.005], [2.005, 7.088, -2.005], [2.005, 2.835, 0.0], [0.0, 9.924, 0.0], [-2.005, 2.835, 0.0], [0.0, 4.253, 0.0], [0.0, 0.0, 2.005], [-2.005, 7.088, 2.005], [0.0, 5.671, 2.005], [2.005, 7.088, 2.005], [-2.005, 8.506, 4.01], [0.0, 9.924, 4.01], [-2.005, 2.835, 4.01], [0.0, 4.253, 4.01], [0.0, 0.0, 6.015], [-2.005, 7.088, 6.015], [0.0, 5.671, 6.015], [2.005, 7.088, 6.015], [0.005, 9.929, 8.017], [-0.008, 4.259, 8.017], [2.003, 8.508, 8.013], [-2.007, 8.509, 8.042], [-0.048, 5.651, 10.058], [0.04, 11.321, 10.059], [2.002, 7.003, 9.951], [-2.009, 7.126, 10.067], [2.001, 8.48, 11.833], [-0.04, 4.342, 12.091], [0.03, 10.009, 12.091], [-2.012, 8.64, 12.046], [-2.011, 4.755, 14.137], [1.994, 7.534, 14.189], [-2.018, 7.557, 14.25], [0.017, 7.608, 16.045], [-0.035, 1.936, 16.048], [0.023, 10.441, 16.465], [-0.049, 4.771, 16.466], [-2.018, 7.618, 18.397], [1.987, 7.606, 18.399], [1.992, 4.773, 18.456], [-2.018, 4.778, 18.526], [-0.014, 1.944, 20.533], [-0.019, 7.614, 20.544], [0.015, 4.78, 20.518], [-0.038, 10.451, 20.519], [1.997, 4.781, 22.588], [-2.014, 4.781, 22.549], [1.997, 7.617, 22.571], [-2.035, 7.618, 22.576], [-0.028, 1.948, 24.617], [-0.016, 7.618, 24.592], [-0.025, 4.78, 24.652], [0.014, 10.459, 24.674]]}, "structure_relaxed_in_r2scan": {"lattice_angstrom": [[4.01, 5.671, 0.0], [-4.01, 5.671, 0.0], [-0.206, -5.434, 45.178]], "species": ["Se", "Y", "Se", "Y", "Se", "Se", "Y", "Y", "As", "As", "Ga", "Ga", "As", "As", "Ga", "As", "As", "Ga", "Ga", "Ga", "Ga", "As", "As", "Ga", "As", "Ga", "As", "Ga", "As", "Ga", "As", "Ga", "As", "Ga", "As", "Ga", "As", "Ga", "As", "Ga", "As", "Ga", "As", "Ga", "As", "Ga", "As", "Ga", "As", "Ga", "As", "As", "As", "Ga", "Ga", "Ga", "Ga", "As", "As", "Ga", "As", "As", "Ga", "Y", "As", "As", "Y", "Y", "Se", "Se", "Se", "Se", "Y", "Y", "Y", "Y", "Se", "Se", "Y", "Y", "Se", "Se", "Y", "Y", "Se", "Se"], "cartesian_positions_angstrom": [[2.181, 7.376, -18.487], [-1.823, 4.552, -18.445], [-1.83, 7.383, -18.461], [2.238, 4.536, -18.42], [0.222, 4.551, -16.516], [0.208, 10.212, -16.431], [0.138, 1.727, -16.287], [-1.625, 4.523, -14.443], [1.934, 7.273, -14.229], [-2.017, 7.256, -14.153], [-0.116, 0.518, -13.457], [-2.074, 8.54, -12.07], [0.012, 4.358, -12.113], [0.036, 9.89, -12.032], [2.146, 8.42, -11.96], [-1.992, 7.118, -10.048], [1.993, 7.037, -9.987], [-0.036, 5.634, -10.052], [0.036, 11.337, -9.999], [-2.01, 8.5, -8.019], [2.018, 8.501, -8.007], [-0.0, 4.26, -8.026], [0.007, 9.916, -8.014], [0.0, 0.0, -6.015], [-2.005, 7.088, -6.015], [0.0, 5.671, -6.015], [2.005, 7.088, -6.015], [2.005, 2.835, -4.01], [0.0, 9.924, -4.01], [-2.005, 2.835, -4.01], [0.0, 4.253, -4.01], [-4.01, 5.671, -2.005], [-2.005, 7.088, -2.005], [0.0, 5.671, -2.005], [2.005, 7.088, -2.005], [2.005, 2.835, 0.0], [0.0, 9.924, 0.0], [-2.005, 2.835, 0.0], [0.0, 4.253, 0.0], [0.0, 0.0, 2.005], [-2.005, 7.088, 2.005], [0.0, 5.671, 2.005], [2.005, 7.088, 2.005], [-2.005, 8.506, 4.01], [0.0, 9.924, 4.01], [-2.005, 2.835, 4.01], [0.0, 4.253, 4.01], [0.0, 0.0, 6.015], [-2.005, 7.088, 6.015], [0.0, 5.671, 6.015], [2.005, 7.088, 6.015], [0.006, 9.926, 8.012], [-0.014, 4.256, 8.012], [2.001, 8.504, 8.007], [-2.009, 8.511, 8.033], [-0.052, 5.646, 10.034], [0.038, 11.316, 10.033], [1.998, 6.998, 9.944], [-2.012, 7.123, 10.054], [1.996, 8.487, 11.816], [-0.031, 4.336, 12.077], [0.012, 10.005, 12.075], [-2.015, 8.614, 12.04], [-2.017, 4.788, 14.066], [1.994, 7.594, 14.217], [-2.02, 7.581, 14.278], [0.012, 7.62, 16.063], [-0.04, 1.948, 16.067], [0.015, 10.453, 16.475], [-0.043, 4.786, 16.462], [-2.014, 7.619, 18.408], [1.987, 7.615, 18.413], [1.981, 4.775, 18.437], [-2.014, 4.786, 18.495], [-0.01, 1.953, 20.553], [-0.017, 7.615, 20.564], [0.003, 4.787, 20.519], [-0.034, 10.452, 20.525], [1.977, 4.787, 22.571], [-2.005, 4.786, 22.545], [1.994, 7.622, 22.58], [-2.032, 7.621, 22.589], [-0.035, 1.952, 24.631], [-0.017, 7.613, 24.608], [-0.019, 4.785, 24.625], [0.002, 10.449, 24.626]]}}, {"contact_face": "(100)", "contact_strains_percent": [4.4, -1.5], "area_angstrom2": 68.2, "formula": "As42Ga38Se20Y20", "electron_barrier_eV": 0.93, "hole_barrier_eV": 0.3, "interface_energy_J_per_m2": 0.2, "k_mesh": [6, 2, 1], "largest_force_eV_per_angstrom": 0.091, "relaxation_settled": true, "thickest_mixed_layer_angstrom": 0.0, "contact_atoms": 40, "contact_atoms_over_3.6_angstrom_from_the_semiconductors": 25, "structure_from_the_learned_potential": {"lattice_angstrom": [[0.0, 5.671, 0.0], [-12.029, 0.0, 0.0], [-1.697, 2.317, 42.805]], "species": ["Se", "Se", "Se", "Y", "Se", "Y", "Y", "Y", "Se", "Se", "Se", "Se", "Y", "Y", "Y", "Y", "As", "As", "As", "Ga", "As", "As", "Ga", "Ga", "Ga", "As", "As", "As", "As", "Ga", "Ga", "Ga", "Ga", "Ga", "Ga", "As", "As", "As", "Ga", "As", "Ga", "As", "Ga", "As", "Ga", "As", "Ga", "As", "Ga", "As", "Ga", "As", "Ga", "As", "Ga", "As", "Ga", "As", "Ga", "As", "Ga", "As", "Ga", "As", "Ga", "As", "Ga", "As", "Ga", "As", "Ga", "As", "Ga", "As", "Ga", "As", "Ga", "As", "Ga", "As", "As", "As", "As", "Ga", "Ga", "Ga", "Ga", "Ga", "As", "As", "Ga", "Ga", "As", "As", "As", "As", "Y", "Y", "Y", "Se", "Y", "Se", "Se", "Se", "Y", "Se", "Se", "Y", "Se", "Y", "Y", "Se", "Y", "Y", "Y", "Y", "Se", "Se", "Se", "Se"], "cartesian_positions_angstrom": [[-9.058, 5.621, -19.648], [-3.046, 5.605, -19.62], [-6.059, 2.69, -19.637], [-6.054, 5.524, -19.716], [-0.032, 2.67, -19.455], [-9.043, 2.789, -19.556], [-0.036, 5.508, -19.462], [-3.067, 2.772, -19.489], [-6.06, 5.417, -16.892], [-0.051, 5.35, -16.704], [-8.899, 3.024, -16.779], [-3.266, 2.989, -16.727], [-6.074, 2.569, -16.711], [-11.96, 2.46, -16.125], [-3.872, 5.511, -14.875], [-8.162, 5.428, -14.803], [-6.048, 1.57, -14.114], [-1.849, 1.628, -14.084], [-10.135, 1.597, -14.052], [0.004, 0.339, -13.365], [-4.02, 4.337, -12.204], [-8.001, 4.323, -12.152], [-6.006, 2.874, -12.051], [-2.089, 2.863, -11.976], [-9.933, 2.854, -11.949], [-12.024, 4.176, -11.862], [-6.006, 1.427, -10.06], [-2.024, 1.416, -10.0], [-10.003, 1.409, -9.981], [-4.021, 5.654, -10.113], [-7.998, 5.662, -10.085], [-12.03, 5.696, -9.935], [-6.008, 2.823, -8.039], [-2.035, 2.846, -8.014], [-9.996, 2.851, -8.008], [-4.023, 4.272, -8.052], [-7.999, 4.267, -8.041], [-0.001, 4.235, -7.98], [0.0, 0.0, -6.015], [-2.005, 1.418, -6.015], [-8.019, 0.0, -6.015], [-10.024, 1.418, -6.015], [-4.01, 0.0, -6.015], [-6.015, 1.418, -6.015], [-10.024, 2.835, -4.01], [0.0, 4.253, -4.01], [-6.015, 2.835, -4.01], [-8.019, 4.253, -4.01], [-2.005, 2.835, -4.01], [-4.01, 4.253, -4.01], [-8.019, 0.0, -2.005], [-10.024, 1.418, -2.005], [-4.01, 0.0, -2.005], [-6.015, 1.418, -2.005], [0.0, 0.0, -2.005], [-2.005, 1.418, -2.005], [-6.015, 2.835, 0.0], [-8.019, 4.253, 0.0], [-2.005, 2.835, 0.0], [-4.01, 4.253, 0.0], [-10.024, 2.835, 0.0], [-12.029, 4.253, 0.0], [-4.01, 0.0, 2.005], [-6.015, 1.418, 2.005], [0.0, 0.0, 2.005], [-2.005, 1.418, 2.005], [-8.019, 0.0, 2.005], [-10.024, 1.418, 2.005], [-2.005, 2.835, 4.01], [-4.01, 4.253, 4.01], [-10.024, 2.835, 4.01], [-12.029, 4.253, 4.01], [-6.015, 2.835, 4.01], [-8.019, 4.253, 4.01], [0.0, 0.0, 6.015], [-2.005, 1.418, 6.015], [-8.019, 0.0, 6.015], [-10.024, 1.418, 6.015], [-4.01, 0.0, 6.015], [-6.015, 1.418, 6.015], [-0.008, 4.238, 7.962], [-8.028, 4.243, 7.996], [-3.968, 4.26, 8.089], [-5.978, 2.891, 7.923], [-10.052, 2.8, 8.065], [-1.968, 2.758, 8.1], [-8.149, 5.765, 9.909], [-12.05, 5.52, 10.016], [-6.085, 1.438, 9.872], [-10.115, 1.424, 10.155], [-4.488, 5.223, 10.32], [-1.592, 1.863, 10.395], [-5.775, 3.261, 11.525], [-0.492, 3.728, 11.674], [-7.964, 4.314, 11.854], [-3.145, 0.766, 11.932], [-10.151, 2.633, 12.752], [-1.578, 5.056, 13.916], [-4.652, 2.097, 13.982], [-10.626, 5.214, 14.454], [-7.715, 5.041, 14.567], [-7.652, 2.18, 14.624], [-4.777, 4.959, 14.71], [-1.849, 2.258, 14.733], [-10.762, 5.082, 17.383], [-1.732, 5.062, 17.398], [-4.763, 2.186, 17.39], [-1.756, 2.224, 17.523], [-10.788, 2.245, 17.384], [-7.788, 2.19, 17.485], [-4.752, 5.023, 17.559], [-7.767, 5.029, 17.432], [-1.744, 5.04, 20.338], [-10.742, 2.228, 20.272], [-7.742, 5.049, 20.283], [-4.761, 2.213, 20.29], [-10.769, 5.064, 20.305], [-7.751, 2.214, 20.29], [-4.732, 5.051, 20.407], [-1.736, 2.205, 20.409]]}, "structure_relaxed_in_r2scan": {"lattice_angstrom": [[0.0, 5.671, 0.0], [-12.029, 0.0, 0.0], [-1.713, 2.347, 42.793]], "species": ["Se", "Se", "Se", "Y", "Se", "Y", "Y", "Y", "Se", "Se", "Se", "Se", "Y", "Y", "Y", "Y", "As", "As", "As", "Ga", "As", "As", "Ga", "Ga", "Ga", "As", "As", "As", "As", "Ga", "Ga", "Ga", "Ga", "Ga", "Ga", "As", "As", "As", "Ga", "As", "Ga", "As", "Ga", "As", "Ga", "As", "Ga", "As", "Ga", "As", "Ga", "As", "Ga", "As", "Ga", "As", "Ga", "As", "Ga", "As", "Ga", "As", "Ga", "As", "Ga", "As", "Ga", "As", "Ga", "As", "Ga", "As", "Ga", "As", "Ga", "As", "Ga", "As", "Ga", "As", "As", "As", "As", "Ga", "Ga", "Ga", "Ga", "Ga", "As", "As", "Ga", "Ga", "As", "As", "As", "As", "Y", "Y", "Y", "Se", "Y", "Se", "Se", "Se", "Y", "Se", "Se", "Y", "Se", "Y", "Y", "Se", "Y", "Y", "Y", "Y", "Se", "Se", "Se", "Se"], "cartesian_positions_angstrom": [[-9.066, 5.584, -19.631], [-3.043, 5.574, -19.623], [-6.056, 2.657, -19.616], [-6.061, 5.486, -19.72], [-0.03, 2.66, -19.457], [-9.019, 2.758, -19.54], [-0.04, 5.493, -19.462], [-3.081, 2.75, -19.495], [-6.052, 5.404, -16.878], [-0.025, 5.33, -16.7], [-8.884, 2.979, -16.793], [-3.244, 2.952, -16.749], [-6.059, 2.559, -16.701], [-11.99, 2.45, -16.136], [-3.865, 5.539, -14.837], [-8.185, 5.48, -14.792], [-6.043, 1.531, -14.089], [-1.843, 1.636, -14.056], [-10.16, 1.622, -14.037], [0.002, 0.329, -13.355], [-4.019, 4.347, -12.187], [-8.01, 4.337, -12.152], [-6.012, 2.892, -12.06], [-2.087, 2.878, -11.96], [-9.942, 2.872, -11.94], [-12.028, 4.177, -11.846], [-6.01, 1.442, -10.061], [-2.03, 1.419, -9.996], [-10.001, 1.414, -9.982], [-4.028, 5.663, -10.098], [-7.997, 5.67, -10.08], [-12.031, 5.71, -9.93], [-6.011, 2.827, -8.031], [-2.034, 2.848, -8.008], [-9.996, 2.853, -8.004], [-4.026, 4.272, -8.048], [-7.999, 4.269, -8.041], [-0.002, 4.238, -7.984], [0.0, 0.0, -6.015], [-2.005, 1.418, -6.015], [-8.019, 0.0, -6.015], [-10.024, 1.418, -6.015], [-4.01, 0.0, -6.015], [-6.015, 1.418, -6.015], [-10.024, 2.835, -4.01], [0.0, 4.253, -4.01], [-6.015, 2.835, -4.01], [-8.019, 4.253, -4.01], [-2.005, 2.835, -4.01], [-4.01, 4.253, -4.01], [-8.019, 0.0, -2.005], [-10.024, 1.418, -2.005], [-4.01, 0.0, -2.005], [-6.015, 1.418, -2.005], [0.0, 0.0, -2.005], [-2.005, 1.418, -2.005], [-6.015, 2.835, 0.0], [-8.019, 4.253, 0.0], [-2.005, 2.835, 0.0], [-4.01, 4.253, 0.0], [-10.024, 2.835, 0.0], [-12.029, 4.253, 0.0], [-4.01, 0.0, 2.005], [-6.015, 1.418, 2.005], [0.0, 0.0, 2.005], [-2.005, 1.418, 2.005], [-8.019, 0.0, 2.005], [-10.024, 1.418, 2.005], [-2.005, 2.835, 4.01], [-4.01, 4.253, 4.01], [-10.024, 2.835, 4.01], [-12.029, 4.253, 4.01], [-6.015, 2.835, 4.01], [-8.019, 4.253, 4.01], [0.0, 0.0, 6.015], [-2.005, 1.418, 6.015], [-8.019, 0.0, 6.015], [-10.024, 1.418, 6.015], [-4.01, 0.0, 6.015], [-6.015, 1.418, 6.015], [-0.016, 4.24, 7.962], [-8.036, 4.248, 8.003], [-3.971, 4.272, 8.084], [-5.983, 2.895, 7.92], [-10.058, 2.803, 8.062], [-1.984, 2.756, 8.11], [-8.155, 5.763, 9.927], [-12.06, 5.525, 10.032], [-6.094, 1.44, 9.872], [-10.124, 1.434, 10.152], [-4.512, 5.224, 10.314], [-1.597, 1.869, 10.414], [-5.773, 3.252, 11.514], [-0.476, 3.725, 11.674], [-7.955, 4.288, 11.852], [-3.142, 0.729, 11.935], [-10.147, 2.62, 12.733], [-1.582, 5.028, 13.908], [-4.623, 2.094, 13.965], [-10.606, 5.233, 14.453], [-7.692, 5.014, 14.563], [-7.63, 2.147, 14.619], [-4.766, 4.947, 14.7], [-1.831, 2.238, 14.718], [-10.748, 5.094, 17.354], [-1.713, 5.059, 17.36], [-4.755, 2.179, 17.354], [-1.779, 2.224, 17.506], [-10.78, 2.25, 17.396], [-7.742, 2.164, 17.507], [-4.748, 5.021, 17.547], [-7.764, 5.008, 17.42], [-1.782, 5.031, 20.307], [-10.704, 2.216, 20.291], [-7.729, 5.029, 20.288], [-4.781, 2.215, 20.276], [-10.789, 5.048, 20.291], [-7.756, 2.204, 20.297], [-4.733, 5.045, 20.403], [-1.731, 2.202, 20.404]]}}], "notes_on_the_results": {"notes": ["in cells 1 and 2 the two interfaces together are rich in the semiconductor's anions, as the search could choose among a face's endings and add atoms; a real contact with fewer to draw on could have another barrier", "a negative interface energy may mean that the two crystals gain by reacting, or may come from where a free chemical potential was put in its range. The barrier is that of the arrangements found, and another search could give a different one", "the search could add or remove atoms at the chemical potentials given, as if from a reservoir, and the interface energy includes what that gained; had the two crystals been their only source, with pure elements left over, the same cells would give 0.49 J/m², or less if those elements reacted in turn", "the calculated gap is 0.2 to 0.4 eV narrower than the measured one"]}, "run_times": ["structure search with the learned potential PET-MAD, 3 runs (86 to 120 atoms): 334 to 476 s each on 16 vCPUs (AMD EPYC, Intel Xeon).", "r²SCAN relaxation in our DFT code, 2 runs (86 to 120 atoms): 104 to 435 s each on 16 vCPUs (AMD EPYC, Intel Xeon).", "r²SCAN single point in our DFT code (86 atoms): 351 s on 16 vCPUs (AMD EPYC).", "r²SCAN single point in our DFT code (120 atoms): 204 s on 16 vCPUs (AMD EPYC)."]}